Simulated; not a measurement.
{"formula": "HfTiMnFe", "space_group": "F-43m", "property": "orbital make-up of the electronic states", "method": {"name": "r²SCAN, with Löwdin's projections of the states", "program": "our DFT code", "known_error": "In our tests on 61 crystals, our DFT code and VASP agreed within 0.05 eV on a centre and 1 point on a share nine times in ten, but another choice of orbitals often changes a share by 10 to 60% of itself, and typically moves a centre by 0.1 eV, or by 0.3 for an early metal's d and 0.7 for a metal's p."}, "notes": ["Our DFT code projects the states on free atoms' orbitals, made orthogonal by Löwdin's method, and our own script averages over energy, so counts and shares are approximate.", "A shell's centre is the mean energy of the middle 80% of its filled states, over all its element's atoms, and its marks are the means around their 10% and 90% points. Its count includes its share of the bonds, so a formally empty shell has one too.", "Energies are from the Fermi level, and states are counted down to −12 eV, or −17 for Hf 5d and Ti 3d. A shell may have gaps between its marks, so its centre is a mean and needn't be a level. Weight in a distant band can pull a mark far out, and the centre too.", "Densities of states are of both spins, and are converged to about 5%, except beside narrow peaks and in dips. Those at the Fermi level are averaged over about 0.1 eV, so beside a steep edge they take in its tail.", "The rest of the states lies in shells that aren't named, such as most elements' outer s, or in no orbital, as between the atoms. Most metals' empty p shells aren't projected on, so their neighbours' counts and shares take in part of that weight.", "These states are calculated without spin–orbit coupling, which would split Hf 5d.", "The remaining notes are on the crystal's structure and ground state.", "r²SCAN puts the magnetic metals Cr, Fe and Co too low in energy beside many of their compounds, so one that has been made can seem unstable, most of all where that element is among its competing phases.", "r²SCAN can give a metal moments that are too large, or that the real one lacks, and can choose the wrong order."], "values": {"filled_shells": {"Hf 5d": {"electrons_per_atom": 3.3, "centre_eV": -2.22, "lower_mark_eV": -3.9, "upper_mark_eV": -0.5}, "Ti 3d": {"electrons_per_atom": 2.9, "centre_eV": -1.66, "lower_mark_eV": -3.5, "upper_mark_eV": -0.3}, "Mn 3d": {"electrons_per_atom": 5.7, "centre_eV": -2.54, "lower_mark_eV": -3.6, "upper_mark_eV": -0.7}, "Fe 3d": {"electrons_per_atom": 6.8, "centre_eV": -2.15, "lower_mark_eV": -3.5, "upper_mark_eV": -0.7}}, "states_at_the_fermi_level_per_eV_per_atom": 0.93, "mean_states_per_eV_per_atom_in_ranges_from_the_fermi_level": {"−1.5 to 0 eV": 1.09, "−0.3 to 0 eV": 1.01, "0 to 0.3 eV": 0.95, "0 to 1.5 eV": 0.86}, "shares_at_the_fermi_level_percent": {"Mn 3d": 27, "Ti 3d": 22, "Hf 5d": 19, "Fe 3d": 15, "the rest": 17}, "states_at_the_fermi_level_per_eV_per_atom_of_its_element": {"Hf 5d": 0.7, "Ti 3d": 0.83, "Mn 3d": 1.0, "Fe 3d": 0.56}}, "structure": {"cell": {"a": 6.313}, "sites": [["Hf", "4a", 0, 0, 0], ["Ti", "4b", 0.5, 0.5, 0.5], ["Mn", "4c", 0.25, 0.25, 0.25], ["Fe", "4d", 0.75, 0.75, 0.75]], "relaxed_in": "r²SCAN", "starting_structure": "a calculated one from the Alexandria database"}, "ground_state": {"method": "r²SCAN", "program": "our DFT code", "energy_above_hull_meV_per_atom": 101, "magnetic_order": "ferrimagnetic"}, "notes_on_the_results": {"notes": ["Within 1.5 eV of the Fermi level the density of states, per eV and atom and averaged over about 0.1 eV, is highest (1.57) at −0.90 eV. It stays above half of that from −1.48 to +0.58 eV. Within 1.5 eV of the Fermi level it is lowest (0.56) at +0.75 eV."]}, "run_times": {"this_property": ["Our DFT code, r²SCAN single point with density of states (4 atoms, 10×10×10 k-mesh, 18×18×18 k-mesh for the density of states, spin-polarised): 2.2 min on 4 vCPUs (Intel Xeon)."]}}